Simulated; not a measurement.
{"material": "A free film of antipolar orthorhombic (Pbca) ZrO2 with (001) faces, 6 layers of cations thick, at +1.5% biaxial strain, bare", "series": ["A free film of antipolar orthorhombic (Pbca) ZrO2 with (001) faces, 6 layers of cations thick, bare. What changes is the strain.", "A free film of ZrO2 with faces that come from the fluorite cube's {100}, 6 layers of cations thick, at +1.5% biaxial strain, bare. What changes is the phase and its face.", "A free film of a compound in the phase antipolar orthorhombic (Pbca) with (001) faces, 6 layers of cations thick, at +1.5% biaxial strain, bare. What changes is the compound."], "method": "Plane-wave PAW DFT in VASP 6.6.1, with static nuclei and a 600 eV cutoff, on a neutral periodic film of Zr24O48 with 14 Å of vacuum and a dipole correction. It was cut from the crystal's r²SCAN+rVV10 structure (indexed on a cell of 10.068, 5.263 and 5.085 Å at 90.0°, 90.0° and 90.0°), with a face of 5.342 × 10.219 Å at 90.0°. Energies are on a 2×1 k-mesh that is shifted off Γ. Levels are on a 2×2 one with Γ, which can miss a band's edge, and so are HSE06's energies, as differences from r²SCAN+rVV10's. One-shot HSE06 is HSE06's energy and levels on r²SCAN+rVV10's orbitals, without self-consistency. There is no vibrational energy, substrate or electrode. The learned potential PET-MAD, with an electrostatic term of ours, relaxed 1506 arrangements of a face on 5 cuts of the crystal, with the inside held, and then 92 whole films. It also relaxed 14 starts made from the forms that like films take at another thickness or strain, in a smaller cell or in a like compound. With steps from PET-MAD, r²SCAN+rVV10 relaxed 9 structures, and this is the lowest that keeps the phase. The others ended +0.07, +0.41, +0.46, +0.46, +0.55, +0.55, +0.69 and -1.18 eV from it. No larger cell was searched, and no other phase unless this film or a like one fell into it. Every atom was free, with no symmetry. The other functionals' values are single points on that structure and on its crystal's. By our own marks, a film keeps its phase if at most a twentieth of its middle layers' bonds break, as few are new, and as vectors they lie within 0.35 Å of the crystal's on average. A bond that moves by over 1.2 Å counts as broken.", "known_errors": ["r²SCAN+rVV10's bare surface energies, as means over Wulff shapes, against 17 measured on oxides, nearly all by calorimetry on powders: 28% off on average (our mark is 25%), and 7 are too large in size; the changes between them are 79% off (mark 50%), and 37 of 49 go the right way. This missed our marks. The measurements disagree too: monoclinic ZrO2 has 3.45 J/m² by its heat of solution (Radha et al., 2009), and 1.93 by that of adsorbing water (Drazin and Castro, 2015).", "r²SCAN+rVV10's shifts of the outer atoms, against 18 from diffraction on TiO2, Al2O3, MgO and ZnO: 64% off on average (our mark is 40%), and 12 are too large in size; 16 of 18 have the right sign. This missed our marks.", "The crystals' ionisation energies in HSE06, one-shot or self-consistent, against 9 from photoemission on oxides and GaN: 7% off on average (our mark is 10%), and 3 are too large in size; the changes between them are 71% off (mark 50%), and 24 of 27 go the right way. This missed our marks.", "A search with twice the effort, from another seed, found a lower form, by over 0.02 J/m², in 0 of 40 bare films that keep their phase. The largest gain was 0.00 J/m², or 0% of their mean surface energy.", "The records give the forms so found, but a film with no such start may have missed as much.", "In PBEsol, Quantum ESPRESSO's energies for each area differ from VASP's by 1.1% on average, in 82 of our bare films.", "On average over the 319 of our bare ZrO2 films that had both, one-shot HSE06 differs from self-consistent HSE06 by 0.2% in the energy for each area, +0.05 eV (+0.6%) in the ionisation energy and +0.12 eV (+2.4%) in the gap."], "doubts": ["It was cut through a plane of cations, which left at least one face grooved or stepped, with its outer plane only partly filled. Its layers here are equal groups of cations in order of their heights as cut, and one may span two planes.", "Some of these results are doubtful; see the notes after them."], "thickness_at_the_crystal's_density_nm": 1.51, "r²SCAN+rVV10_phase": "Of the 100 bonds that its middle has as cut, it has broken 0, and it has made 0 new. As vectors they lie 0.08 Å from the crystal's. The coordination there is 6.8. So it keeps its phase. It is only metastable, as another film that was found lies 1.18 eV a cell (49 meV per cation) lower in r²SCAN+rVV10, at the same lattice. Of the 84 bonds that that one's middle has as cut, it has broken 16, and it has made 0 new. As vectors they lie 0.63 Å from the crystal's. The coordination there is 6.6. So it has left its phase, as it was cut. Of the compound's crystals that we calculated, each turned and strained to fit, the nearest to its middle is monoclinic (P2₁/c), with the atoms a root-mean-square 0.20 Å off, and the next is non-polar orthorhombic (Pbcn), at 0.31 Å. That is no close fit.", "energies": {"about": "The film's energy over that of its crystal under the same strain, for the area of its two faces, so it's their mean.", "surface_energy_J_per_m2": {"r²SCAN+rVV10": 1.906, "r²SCAN": 1.651, "PBEsol": 1.508, "LDA": 1.741, "one-shot HSE06": 1.515, "spread_as_percent_of_the_main_value": 21}, "the_compound's_usual_phase": "monoclinic (P2₁/c)", "the_film's_energy_over_that_phase's_crystal_meV_per_cation": {"r²SCAN+rVV10": 584.4, "r²SCAN": 525.0, "PBEsol": 497.0, "LDA": 568.1, "one-shot HSE06": 512.3}, "its_own_crystal's_part_of_that_meV_per_cation": {"r²SCAN+rVV10": 43.2, "r²SCAN": 56.3, "PBEsol": 68.7, "LDA": 73.8, "one-shot HSE06": 82.1}}, "r²SCAN+rVV10_stress": {"about": "The film's stress beyond its crystal's, as the mean of its two faces. It's positive where a face would shrink, and x is along the cell's first axis.", "surface_stress_N_per_m": {"xx": -1.4, "yy": 0.25, "xy": -0.01}, "the_crystal's_own_GPa": {"xx": 7.3, "yy": 6.54, "xy": 0.02}}, "levels_eV": {"the_top's_vacuum_over_the_bottom's": {"r²SCAN+rVV10": 0.0, "r²SCAN": 0.0, "PBEsol": 0.0, "LDA": 0.0}, "about_the_edges": "Against the vacuum beside each face. The film's own edges are its last filled and first empty levels, wherever in the film they lie. The crystal's edges are those of the bulk, placed by the mean potential at the middle layers' cations, so they leave out surface states and confinement.", "the_film's_own_edges": {"r²SCAN+rVV10": {"top": {"ionisation_energy": 7.16, "electron_affinity": 3.45}, "bottom": {"ionisation_energy": 7.16, "electron_affinity": 3.45}, "gap": 3.72}, "one-shot HSE06": {"top": {"ionisation_energy": 7.91, "electron_affinity": 3.02}, "bottom": {"ionisation_energy": 7.91, "electron_affinity": 3.02}, "gap": 4.89}}, "the_crystal's_edges": {"r²SCAN+rVV10": {"top": {"ionisation_energy": 7.7, "electron_affinity": 3.47}, "bottom": {"ionisation_energy": 7.7, "electron_affinity": 3.47}, "gap": 4.23}, "one-shot HSE06": {"top": {"ionisation_energy": 8.45, "electron_affinity": 3.0}, "bottom": {"ionisation_energy": 8.45, "electron_affinity": 3.0}, "gap": 5.44}}}, "r²SCAN+rVV10_structure": {"about": "Coordinations are Hoppe's effective ones, with their weighted bond lengths. An anion's charge is Bader's, with its hydrogens'. A face's anions are those down to 1.2 Å under its outer layer of cations.", "space_group_within_0.05_A": "Pca2_1", "its_cut_leaves_two_like_faces": true, "the_crystal": {"coordination": 6.9, "bond_A": 2.165, "bader_charge_e": 2.68, "anions": ["8 O on 3 cations at 2.13 Å, -1.34 e", "8 O on 4 cations at 2.20 Å, -1.35 e"]}, "layers_of_cations_from_the_top": {"coordination": [5.6, 6.6, 6.8, 6.8, 6.6, 5.6], "bond_A": [2.103, 2.158, 2.164, 2.164, 2.158, 2.103], "bader_charge_e": [2.61, 2.66, 2.68, 2.68, 2.66, 2.61]}, "each_face's_anions_and_any_foreign_ones_inside": {"top": ["2 O on 2 cations at 1.98 Å, -1.22 e", "4 O on 3 cations at 2.13 Å, -1.30 e", "2 O on 4 cations at 2.21 Å, -1.35 e"], "bottom": ["2 O on 2 cations at 1.98 Å, -1.22 e", "4 O on 3 cations at 2.13 Å, -1.30 e", "2 O on 4 cations at 2.21 Å, -1.35 e"]}, "cell_A": [[5.342, 0.0, 0.0], [0.0, 10.219, 0.0], [0.0, 0.0, 30.3]], "fractional_positions": {"O": "0.2835 0.7130 0.7686; 0.7834 0.7872 0.7686; 0.7361 0.5038 0.7098; 0.2361 0.9964 0.7098; 0.2123 0.4911 0.7068; 0.7122 0.0091 0.7068; 0.2019 0.7463 0.6867; 0.7018 0.7539 0.6867; 0.6260 0.2893 0.6487; 0.1259 0.2108 0.6486; 0.2732 0.9792 0.6247; 0.7732 0.5209 0.6247; 0.2488 0.4758 0.6235; 0.7488 0.0244 0.6235; 0.8890 0.7933 0.6021; 0.3891 0.7068 0.6020; 0.3866 0.2098 0.5637; 0.8866 0.2903 0.5637; 0.7523 0.5209 0.5419; 0.2523 0.9792 0.5418; 0.2752 0.4779 0.5410; 0.7752 0.0222 0.5410; 0.1379 0.7104 0.5192; 0.6380 0.7897 0.5192; 0.6379 0.2897 0.4809; 0.1379 0.2104 0.4808; 0.7752 0.5222 0.4590; 0.2751 0.9778 0.4590; 0.2523 0.4792 0.4582; 0.7522 0.0209 0.4581; 0.8865 0.7903 0.4363; 0.3865 0.7098 0.4363; 0.3890 0.2068 0.3980; 0.8889 0.2932 0.3979; 0.7486 0.5243 0.3765; 0.2486 0.9757 0.3765; 0.2730 0.4791 0.3754; 0.7731 0.0209 0.3753; 0.1258 0.7108 0.3514; 0.6258 0.7893 0.3513; 0.2016 0.2462 0.3133; 0.7016 0.2538 0.3133; 0.7120 0.5090 0.2932; 0.2120 0.9910 0.2932; 0.2358 0.4963 0.2902; 0.7359 0.0037 0.2902; 0.2831 0.2129 0.2314; 0.7830 0.2871 0.2314", "Zr": "0.9786 0.6557 0.7359; 0.4786 0.8445 0.7359; 0.4734 0.5890 0.6688; 0.9734 0.9112 0.6688; 0.9726 0.3913 0.6656; 0.4725 0.1089 0.6655; 0.5461 0.3823 0.5833; 0.0461 0.1179 0.5833; 0.0479 0.6230 0.5820; 0.5480 0.8772 0.5820; 0.9806 0.3866 0.5005; 0.4805 0.1135 0.5005; 0.4805 0.6135 0.4995; 0.9806 0.8866 0.4995; 0.5479 0.3771 0.4180; 0.0479 0.1229 0.4180; 0.0460 0.6178 0.4167; 0.5460 0.8822 0.4167; 0.4723 0.6088 0.3345; 0.9724 0.8912 0.3344; 0.9732 0.4111 0.3312; 0.4732 0.0889 0.3312; 0.4783 0.3444 0.2641; 0.9783 0.1557 0.2641"}}, "notes_on_the_results": {"doubts": ["Any faces with which it leaves its phase are passed over, so its faces needn't be those that it has at other thicknesses.", "No barrier towards the lower film was calculated, so this one may only rest on a shoulder on the way there."]}, "run_times": ["a crystal's r²SCAN+rVV10 relaxation in VASP, with steps from PET-MAD, 11 runs (12 to 24 atoms): 274 to 1,537 s each on 16 vCPUs (AMD EPYC, Intel Xeon).", "a search of the faces with the learned potential PET-MAD, 6 runs (72 atoms): 193 to 540 s each on 16 vCPUs (AMD EPYC, Intel Xeon).", "a film's r²SCAN+rVV10 relaxation in VASP, with steps from PET-MAD, 9 runs (72 atoms): 812 to 1,345 s each on 16 vCPUs (AMD EPYC, Intel Xeon).", "relaxations with the learned potential PET-MAD, 4 runs (72 atoms): 52 to 96 s each on 8 vCPUs (AMD EPYC, Intel Xeon).", "a film's single points in VASP, in r²SCAN+rVV10, r²SCAN, PBEsol and the LDA, with Bader's charges by critic2 (72 atoms): 1,735 s on 16 vCPUs (Intel Xeon).", "a film's one-shot HSE06 single point in VASP, after one in r²SCAN+rVV10 (72 atoms): 2,009 s on 32 vCPUs (Intel Xeon).", "a crystal's single points in VASP, in r²SCAN+rVV10, r²SCAN, PBEsol and the LDA, with Bader's charges by critic2, 2 runs (24 atoms): 323 to 334 s each on 8 vCPUs (Intel Xeon).", "a crystal's one-shot HSE06 single point in VASP, after one in r²SCAN+rVV10, 3 runs (24 atoms): 269 to 441 s each on 16 vCPUs (AMD EPYC, Intel Xeon).", "a crystal's single points in VASP, in r²SCAN+rVV10, r²SCAN, PBEsol and the LDA, with Bader's charges by critic2, 2 runs (12 to 24 atoms): 179 to 523 s each on 16 vCPUs (AMD EPYC).", "a crystal's one-shot HSE06 single point in VASP, after one in r²SCAN+rVV10 (12 atoms): 197 s on 8 vCPUs (AMD EPYC).", "a crystal's r²SCAN+rVV10 relaxation in VASP, with steps from PET-MAD, 2 runs (12 atoms): 330 to 446 s each on 8 vCPUs (Intel Xeon)."]}